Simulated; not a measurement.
{"formula": "KCeB12", "space_group": "Fm-3m", "property": "relaxed structure and formation energy", "method": {"name": "r²SCAN", "program": "dft", "known_error": "On alloys and other crystals with few anions or none in our tests, it missed measured formation enthalpies by 0.05 eV per atom and volumes by 1.5% on average. Its competing phases and elements may have used any of our builds. Put on one zero, their energies agreed within 0.13 meV per atom in nine of ten, but about one magnetic run in fifty ended in another state."}, "notes": ["A learned potential took the relaxation's first steps, and DFT finished it. No distortion of lower symmetry was looked for, except any that an order of spins or orbitals brings, so the crystal may be unstable against one.", "The hull is built from a list of measured and predicted phases of these elements, in the same method. Most of those were relaxed by a learned potential and then loosely by DFT, which in a few left the potential's cell as it was.", "The formation energy is relative to bcc K, fcc Ce and α-rhombohedral B.", "Our list of phases has no other structure of this formula, so none was compared.", "r²SCAN leaves the 4f electron of trivalent Ce at the Fermi level, which can make an insulator a metal. A partly filled 4f shell has several states in r²SCAN, and a calculation can end in one that is up to 0.1 eV per atom above the lowest.", "r²SCAN can give a metal moments that are too large, or that the real one lacks, and can choose the wrong order.", "The moment on Ce is the spin alone, without the orbital moment, which opposes the spin and is usually larger."], "caution": "Some of these results are doubtful; see the notes after them.", "structure": {"cell": {"a": 8.347}, "sites": [["K", "4a", 0, 0, 0], ["Ce", "4b", 0.5, 0.5, 0.5], ["B", "48g", 0.1014, 0.25, 0.25]], "relaxed_in": "r²SCAN", "before_relaxation": {"source": "a calculated one, made by putting other elements into a structure from the Materials Project or the Crystallography Open Database and relaxing it with the learned potential PET-OMat", "space_group": "Fm-3m", "cell": {"a": 8.338}, "sites": [["K", "4a", 0, 0, 0], ["Ce", "4b", 0.5, 0.5, 0.5], ["B", "48g", 0.1008, 0.25, 0.25]]}}, "values": {"formation_energy_eV_per_atom": -0.413, "energy_above_hull_meV_per_atom": 0, "cohesive_energy_eV_per_atom": 6.06, "band_gap_eV": 0.0, "states_at_fermi_level_per_eV_per_atom": 0.1, "unenhanced_sommerfeld_coefficient_mJ_per_K2_per_mol_of_atoms": 0.23, "density_g_per_cm3": 3.53, "volume_Å3_per_atom": 10.38, "magnetic_order": "ferromagnetic", "kind_of_order_is_decided_in_this_method": false, "net_moment_μB_per_formula_unit": 0.98, "dimensions_of_bonding": 3, "is_polar": false, "nearest_neighbours_Å": {"B–B": 1.69, "Ce–B": 3.07, "K–B": 3.07}, "neighbours": {"K": "24 B at 3.07 Å", "Ce": "24 B at 3.07 Å", "B": "5 B (1 at 1.69 and 4 at 1.75 Å), 2 K at 3.07 Å and 2 Ce at 3.07 Å"}, "lowest_mixture_of_other_formulas": [{"formula": "CeB6", "space_group": "Pm-3m", "share_of_atoms": 0.5, "formation_energy_eV_per_atom": -0.588, "structure_is_from": "the Materials Project"}, {"formula": "KB6", "space_group": "Pm-3m", "share_of_atoms": 0.5, "formation_energy_eV_per_atom": -0.081, "structure_is_from": "the Materials Project"}], "energy_above_that_mixture_meV_per_atom": -79}, "notes_on_the_results": {"notes": ["The states at the Fermi level are averaged over about 0.1 eV. Its bands overlap so little that this average may be what gives it most of them, so they and the Sommerfeld coefficient are only rough.", "The relaxed crystal is itself among the listed phases, one from Alexandria.", "The magnetic order is undecided, since the lowest states are too close to rank with confidence.", "It has no gap, as the valence and conduction bands overlap, by at least 0.09 eV.", "The search for the ground state has two passes, and its times and messages cover both. That descent is used where it ends clearly lower. The competing phases had no such descent, so a magnetic one may have a lower state too, which would raise the crystal against it.", "The filling of the orbitals can lower the symmetry, and so split sites and k-points that would be equivalent. The space group, polarity and names of k-points here are those of the structure with any slight distortion averaged out."]}, "run_times": {"relaxation_and_ground_state": ["The learned potential PET-MAD, first guess at the structure, which DFT may not use (14 atoms): 13 s on 4 vCPUs (AMD EPYC).", "r²SCAN single point, 7 runs (14 atoms, spin-polarised): from 9 s (4×4×4 k-mesh) to 8.6 min (384 k-points, light settings) on 4 vCPUs, summing to 10 min.", "r²SCAN single point, 5 runs (28 atoms, spin-polarised): from 12 s (216 k-points, light settings) to 11 min (338 k-points) on 16 vCPUs (Intel Xeon), summing to 17 min.", "r²SCAN relaxation, 3 runs (spin-polarised): from 14 s (14 atoms, 7×7×7 k-mesh, 4 steps) to 6.3 min (28 atoms, 196 k-points, 5 steps) on 16 vCPUs (Intel Xeon), summing to 8.7 min.", "r²SCAN relaxation (28 atoms, 338 k-points, spin-polarised, 4 steps): 3.2 min on 32 vCPUs (Intel Xeon).", "r²SCAN relaxation, 2 runs (14 atoms, spin-polarised): 74 s (7×7×7 k-mesh, 4 steps) and 6.8 min (300 k-points, 7 steps) on 4 vCPUs (Intel Xeon).", "r²SCAN single point (14 atoms, 7×7×7 k-mesh, light settings): 6 s on 4 vCPUs (AMD EPYC).", "r²SCAN search for the lowest filling of the orbitals, 3 runs (14 atoms, spin-polarised): from 71 s (4×4×4 k-mesh) to 5.6 min (384 k-points, light settings) on 4 vCPUs (Intel Xeon), summing to 10 min.", "r²SCAN relaxation, 2 runs (14 atoms, spin-polarised): 2.0 min (7×7×7 k-mesh, 8 steps) and 3.0 min (300 k-points, 5 steps) on 4 vCPUs (Intel Xeon).", "r²SCAN relaxation, 2 runs (spin-polarised, 4 steps): 84 s (14 atoms, 576 k-points) and 4.2 min (28 atoms, 288 k-points) on 16 vCPUs (Intel Xeon).", "r²SCAN single point, 3 runs (light settings): from 11 s (14 atoms, 300 k-points) to 3.4 min (28 atoms, 192 k-points, spin-polarised) on 4 vCPUs (Intel Xeon), summing to 5.5 min.", "r²SCAN relaxation, with its SCF unconverged (14 atoms, 576 k-points, spin-polarised, 3 steps): 3.1 min on 16 vCPUs (Intel Xeon).", "r²SCAN single point with band energies (14 atoms, 576 k-points, bands at 400 k-points, spin-polarised): 57 s on 16 vCPUs (Intel Xeon).", "r²SCAN single point with band energies (14 atoms, 576 k-points, bands at 41 k-points, spin-polarised): 2.2 min on 4 vCPUs (Intel Xeon).", "r²SCAN search for the lowest filling of the orbitals with band energies (14 atoms, 576 k-points, bands at 400 k-points, spin-polarised): 74 s on 16 vCPUs (Intel Xeon).", "r²SCAN search for the lowest filling of the orbitals with band energies (14 atoms, 576 k-points, bands at 41 k-points, spin-polarised): 4.3 min on 4 vCPUs (Intel Xeon).", "Together these used 15 vCPU-hours."]}}